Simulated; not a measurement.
{"formula": "ScGa2MoO6", "space_group": "C2/c", "property": "electric field gradients and quadrupole couplings", "method": {"name": "r²SCAN+U (U = 2.7 eV on Mo)", "program": "dft", "known_error": "In our tests on 74 crystals, none a known magnet or with a U, 83 quadrupole couplings lay typically 10% from the measured ones, but small ones can be far off, and in four salts with nearly degenerate d orbitals Fe's Mössbauer splittings were mostly 1.6 to 3 times too large."}, "notes": ["The gradients are for atoms at rest. Vzz is the tensor's principal value of largest size. A coupling is the size of eQVzz/h, for the isotope's tabulated quadrupole moment Q (Stone, IAEA, INDC(NDS)-0833, 2021). A site's number counts its element's sites in the structure's order.", "The gradients are those of the magnetic state, whose order, uneven filling of the orbitals or slight distortion can give a site a gradient or an asymmetry that the structure's symmetry forbids. Where it makes a site's atoms differ, the largest is given. An NQR line leaves out the hyperfine field of that order, which would split it.", "The remaining notes are on the crystal's structure and ground state.", "The gap in r²SCAN+U may be too narrow, but a U on Mo or W can also open a gap in a crystal that is really a metal.", "r²SCAN+U can choose the wrong magnetic order, or give one to a crystal that really has none."], "caution": "Some of these results are doubtful; see the notes after them.", "values": {"sites": {"Sc": {"Vzz_1e21_V_per_m2": 2.02, "asymmetry": 0.87, "isotope": "45Sc", "quadrupole_coupling_size_MHz": 10.7, "highest_NQR_line_MHz": 2.11}, "Ga": {"Vzz_1e21_V_per_m2": -3.48, "asymmetry": 0.66, "Vzz_axis": "at 18° to its shortest bond (to O)", "isotope": "69Ga", "quadrupole_coupling_size_MHz": 14.4, "highest_NQR_line_MHz": 7.71}, "Mo": {"Vzz_1e21_V_per_m2": -4.27, "asymmetry": 0.34, "isotope": "95Mo", "quadrupole_coupling_size_MHz": 2.27, "highest_NQR_line_MHz": 0.666}, "O1": {"Vzz_1e21_V_per_m2": 4.87, "asymmetry": 0.73, "isotope": "17O", "quadrupole_coupling_size_MHz": 3.01, "highest_NQR_line_MHz": 0.833}, "O2": {"Vzz_1e21_V_per_m2": 7.25, "asymmetry": 0.67, "isotope": "17O", "quadrupole_coupling_size_MHz": 4.49, "highest_NQR_line_MHz": 1.25}, "O3": {"Vzz_1e21_V_per_m2": -9.59, "asymmetry": 0.36, "isotope": "17O", "quadrupole_coupling_size_MHz": 5.94, "highest_NQR_line_MHz": 1.74}}}, "structure": {"cell": {"a": 9.707, "b": 9.162, "c": 5.419, "beta": 100.09}, "sites": [["Sc", "4e", 0, 0.0979, 0.25], ["Ga", "8f", 0.1907, 0.4101, 0.3021], ["Mo", "4e", 0, 0.729, 0.25], ["O", "8f", 0.1135, 0.0892, 0.6226], ["O", "8f", 0.1161, 0.2536, 0.1195], ["O", "8f", 0.1355, 0.4249, 0.6126]], "relaxed_in": "r²SCAN+U (U = 2.7 eV on Mo)", "starting_structure": "a calculated one from the Alexandria database"}, "ground_state": {"method": "r²SCAN+U", "program": "dft", "energy_above_hull_meV_per_atom": 13, "magnetic_order": "antiferromagnetic"}, "notes_on_the_results": {"notes": ["By Löwdin's projections, Ga's p orbital along the axis of Vzz holds 0.44 electrons, and the two across it 0.42 each on average. These counts move charge from anions to cations, so they compare only between sites with like neighbours, and to about 0.03 electron. In our tests an imbalance of under 0.2 electron followed the gradient poorly.", "Where the asymmetry is near 1, Vzz's sign and axis say little."]}, "run_times": {"this_property": ["r²SCAN+U single point with electric field gradients (20 atoms, 180 k-points, spin-polarised): 39 s on 16 vCPUs (AMD EPYC).", "r²SCAN+U single point (20 atoms, 180 k-points, spin-polarised): 42 s on 16 vCPUs (AMD EPYC).", "Together these used 22 vCPU-minutes."]}}